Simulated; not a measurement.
{"formula": "K2RaSnPo4", "space_group": "I-42m", "property": "electric field gradients and quadrupole couplings", "method": {"name": "r²SCAN+rVV10", "program": "dft", "known_error": "In our tests on 74 crystals, 83 quadrupole couplings of various elements lay typically 10% from the measured ones, and within 25% four times in five, though small ones can be far off."}, "notes": ["The gradients are for atoms at rest. Vzz is the tensor's principal value of largest size. A coupling is the size of eQVzz/h, for the isotope's tabulated quadrupole moment Q (Stone, IAEA, INDC(NDS)-0833, 2021).", "Spin–orbit coupling is left out, which can move the gradients at and beside Sn and Po. In our tests it moved some heavy elements' by next to nothing, and Bi's in Bi₂Se₃ by over half.", "We haven't compared a gradient at Ra and Po with measurement, so the known error doesn't cover it.", "The remaining notes are on the crystal's structure and ground state.", "Nearly all the compounds of Po and Ra from which the hull is built are copies of like elements' compounds, so a missing competing phase is likelier than usual.", "The ground state's two gaps alone don't show whether spin–orbit coupling has inverted the bands.", "Without spin–orbit coupling, the gap in r²SCAN+rVV10 of a compound of Pb, Bi or Po can be far wider than the real one, as it is in PbTe and Bi₂Te₃.", "With spin–orbit coupling a gap in r²SCAN+rVV10 is usually too narrow, unless the bands are inverted, so it needn't be nearer the real one than the gap without."], "structure": {"cell": {"a": 8.601, "c": 8.662}, "sites": [["K", "4c", 0, 0.5, 0], ["Ra", "2a", 0, 0, 0], ["Sn", "2b", 0, 0, 0.5], ["Po", "8i", 0.1962, 0.1962, 0.3102]], "relaxed_in": "r²SCAN+rVV10", "starting_structure": "a guess, made by putting other elements into another crystal's structure, with its cell estimated from like compounds, by learned potentials and a fit to DFT's volumes"}, "values": {"sites": {"K": {"Vzz_1e21_V_per_m2": -1.41, "asymmetry": 0.47, "Vzz_axis": "at right angles to c", "isotope": "39K", "quadrupole_coupling_size_MHz": 2.05, "highest_NQR_line_MHz": 1.06}, "Ra": {"Vzz_1e21_V_per_m2": -15.6, "asymmetry": 0.0}, "Sn": {"Vzz_1e21_V_per_m2": 0.47, "asymmetry": 0.0}, "Po": {"Vzz_1e21_V_per_m2": 125, "asymmetry": 0.13}}}, "ground_state": {"method": "r²SCAN+rVV10", "program": "dft", "energy_above_hull_meV_per_atom": 0, "magnetic_order": "none"}, "run_times": {"this_property": ["r²SCAN+rVV10 single point with electric field gradients (8 atoms, 5×5×5 k-mesh): 16 s on 4 vCPUs (AMD EPYC)."]}}